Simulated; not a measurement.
{"material": "amorphous Be₀.₆Mg₀.₄O₀.₇₃N₀.₁₈ on monolayer MoS₂", "family": "amorphous insulators on monolayer channels", "design": {"channel": "MoS2", "host": "Be", "guest": "Mg", "share": 0.4, "nitrogen": 0.2}, "what": "one periodic stack of amorphous Be₀.₆Mg₀.₄O₀.₇₃N₀.₁₈ and monolayer MoS₂, with two interfaces", "formula": "Be51Mg34Mo12H8N16O65S24", "method": "A stack is periodic, with one perfect trigonal prismatic sheet of 12 formula units between the two faces of a film of the insulator. The film was melted and quenched alone by the learned potential PET-MAD, with every mass set to 25 u, and four hydrogens on each face, which extra anions balance (two H₂O in an oxide). Restraints kept it within 21 Å, the anions apart, and each hydrogen on an anion near its face. That potential, with D3's dispersion, laid the sheet on the film and set the stack's height. Then r²SCAN+rVV10 relaxed its atoms for up to about eight steps at Γ, and r²SCAN at one other k-point lined up the sheet and the film's middle by the potentials at their atoms. The insulator's edges are medians over 6 cells of the glass alone, which PET-MAD quenched and r²SCAN relaxed. They are from PBE0 with 1/ε∞ of exact exchange, in one snapshot of PET-MAD's zero-point and 300 K vibrations. The sheet is cut from the 2H crystal, as r²SCAN+rVV10 relaxes that. Its edges are the free sheet's in HSE06, each moved as spin–orbit coupling moves r²SCAN's. The code is our DFT code, but for the crystal, the spin–orbit shifts and the glass's ε∞, which are VASP's.", "check_against_measurements": {"summary": "This method failed its check, against 20 barriers for holes by photoemission on MoS₂ and WS₂ of one or more layers. A change of insulator was 1.31 eV off (root mean square), where 0.5 was allowed and predicting no change gives 1.28. The values were 1.0 eV off, and the worst, one each of TiO₂ and ZnO, 2.5 eV. Three changes of channel on silica were 0.95 eV off, against 0.57. Six conduction edges by internal photoemission were from 0.4 eV too low to 1.4 eV too high. These figures are from before hydrogen was tethered to the anions in the melt. The channel's gap, which the barrier for electrons subtracts, is unchecked, as are the density, the permittivity and the bonds.", "properties": {}}, "caveats": ["The barriers rest on the dipoles of the film's faces, which the potential and the assumed amount of hydrogen set, and the standard errors leave that out. The potential feels no long-range field, and nothing keeps a film unpolarised. So a stack's barriers are for the film's middle, between faces whose own can differ by 2 eV. An insulator that is grown on a sheet may meet it quite differently, and its screening of the sheet's gap isn't included.", "A stack has a gap if r²SCAN gives it over 0.3 eV at its one k-point. The others are averaged in, and the mean is unsound if they are the majority.", "By our own rule, a cell is partly crystallised if its cations' strongest Bragg peak is over half a perfect crystal's. Glassy ones have 0.15 to 0.4 of it, and some lie between.", "The hybrid's gaps of these glasses can miss those of real films by about 2 eV either way. Silica's is 9.9 eV against a measured 8.9 (Afanas'ev and Stesmans, 2000).", "The quick quench leaves defects in some films, such as molecules of water, or silicon with under four anions."], "this_stack": {"electron_barrier_ev": 2.657, "hole_barrier_ev": 0.633, "r2scan_gap_at_one_k_point_ev": 0.268}, "mean_of_all_stacks": {"electron_barrier_ev": 3.146, "hole_barrier_ev": 0.142, "percent_with_a_gap": 62.5}, "partly_crystallised": false, "strongest_bragg_peak_of_the_cations": 0.108, "closest_pair_across_without_hydrogen": {"atoms": "S–Be", "angstrom": 2.8}, "hydrogens_on_no_anion": 0, "quench_ps": 15.3, "structure_from_learned_potential": {"lattice_angstrom": [[11.0, 0.0, 0.0], [-5.5, 9.526, 0.0], [0.0, 0.0, 24.683]], "sites_fractional": [["Mo", 0.1661, 0.6571, 0.0588], ["S", 0.8329, 0.3226, 0.995], ["S", 0.8348, 0.3248, 0.1189], ["Mo", 0.3343, 0.9899, 0.0595], ["S", 0.0016, 0.6597, 0.9958], ["S", 0.9996, 0.6554, 0.1222], ["Mo", 0.1666, 0.1576, 0.0589], ["S", 0.8363, 0.8245, 0.9972], ["S", 0.8331, 0.8241, 0.1225], ["Mo", 0.3334, 0.4898, 0.0582], ["S", 0.0002, 0.1555, 0.9956], ["S", 0.0005, 0.1592, 0.1217], ["Mo", 0.5006, 0.8239, 0.059], ["S", 0.167, 0.4918, 0.995], ["S", 0.1665, 0.49, 0.1211], ["Mo", 0.4993, 0.323, 0.0578], ["S", 0.1677, 0.9901, 0.9987], ["S", 0.1681, 0.992, 0.1226], ["Mo", 0.6677, 0.6576, 0.0591], ["S", 0.3325, 0.3228, 0.9948], ["S", 0.3333, 0.3231, 0.1206], ["Mo", 0.8346, 0.9909, 0.0593], ["S", 0.5018, 0.658, 0.9958], ["S", 0.4999, 0.6566, 0.1218], ["Mo", 0.6667, 0.1559, 0.0579], ["S", 0.333, 0.8232, 0.9966], ["S", 0.333, 0.8231, 0.1221], ["Mo", 0.8341, 0.4916, 0.0576], ["S", 0.4989, 0.1544, 0.9951], ["S", 0.5016, 0.1584, 0.1214], ["Mo", 0.0003, 0.8233, 0.0603], ["S", 0.6668, 0.4918, 0.9951], ["S", 0.6663, 0.4895, 0.121], ["Mo", 0.001, 0.3236, 0.0574], ["S", 0.6682, 0.9894, 0.9959], ["S", 0.6675, 0.9917, 0.1219], ["Be", 0.028, 0.7365, 0.8016], ["Be", 0.171, 0.4261, 0.3115], ["Mg", 0.4509, 0.8562, 0.6477], ["Be", 0.2781, 0.0601, 0.518], ["O", 0.7182, 0.0101, 0.6298], ["O", 0.559, 0.6193, 0.5239], ["Be", 0.1041, 0.0107, 0.7687], ["Mg", 0.4897, 0.8573, 0.4191], ["O", 0.3973, 0.6497, 0.4524], ["Mg", 0.4633, 0.7379, 0.5267], ["N", 0.0348, 0.4415, 0.7067], ["O", 0.2892, 0.8378, 0.8526], ["O", 0.0186, 0.3909, 0.3313], ["Mg", 0.2729, 0.5869, 0.7043], ["N", 0.9684, 0.2756, 0.8585], ["O", 0.102, 0.0441, 0.701], ["Be", 0.2852, 0.325, 0.253], ["Be", 0.5033, 0.7896, 0.7597], ["N", 0.8167, 0.7703, 0.367], ["O", 0.8873, 0.4539, 0.8749], ["O", 0.7422, 0.8416, 0.8757], ["Be", 0.2486, 0.7149, 0.8056], ["Be", 0.8311, 0.2948, 0.8676], ["O", 0.6339, 0.3729, 0.796], ["Be", 0.741, 0.3691, 0.7565], ["O", 0.9651, 0.5596, 0.6234], ["Mg", 0.0354, 0.1901, 0.8033], ["Mg", 0.5407, 0.648, 0.3606], ["Be", 0.5346, 0.1811, 0.5557], ["Mg", 0.0081, 0.7964, 0.3442], ["O", 0.5997, 0.925, 0.4881], ["Be", 0.8147, 0.2833, 0.5435], ["Be", 0.3989, 0.55, 0.8276], ["Mg", 0.7265, 0.0433, 0.7096], ["O", 0.4008, 0.2348, 0.7031], ["O", 0.6567, 0.1426, 0.5512], ["Be", 0.1807, 0.8461, 0.4765], ["O", 0.8109, 0.301, 0.2325], ["Be", 0.7795, 0.8815, 0.3916], ["N", 0.1926, 0.9006, 0.5385], ["Be", 0.8303, 0.4422, 0.5942], ["Be", 0.4619, 0.547, 0.4673], ["O", 0.295, 0.8203, 0.4485], ["O", 0.6039, 0.5784, 0.4297], ["O", 0.1187, 0.5197, 0.442], ["O", 0.4699, 0.4411, 0.6153], ["O", 0.8763, 0.0146, 0.4251], ["O", 0.7262, 0.5051, 0.5991], ["Mg", 0.9233, 0.1985, 0.3751], ["Be", 0.0495, 0.2909, 0.5582], ["Be", 0.6112, 0.8344, 0.8421], ["Be", 0.9917, 0.5321, 0.7436], ["Be", 0.5724, 0.3906, 0.6075], ["Mg", 0.0677, 0.0403, 0.4192], ["O", 0.9156, 0.7676, 0.2715], ["Mg", 0.5195, 0.3926, 0.2797], ["O", 0.0714, 0.8426, 0.4365], ["N", 0.8403, 0.6949, 0.5042], ["O", 0.8978, 0.0896, 0.3043], ["O", 0.9331, 0.9216, 0.6111], ["Mg", 0.487, 0.0079, 0.8699], ["O", 0.5139, 0.85, 0.8865], ["Mg", 0.0277, 0.5493, 0.3736], ["O", 0.2385, 0.7024, 0.6423], ["Be", 0.3033, 0.1382, 0.3402], ["O", 0.3775, 0.5997, 0.5913], ["O", 0.3418, 0.3871, 0.4673], ["Mg", 0.0769, 0.4896, 0.8564], ["O", 0.8456, 0.5189, 0.7349], ["Mg", 0.4922, 0.154, 0.7499], ["Mg", 0.464, 0.4434, 0.7001], ["O", 0.8317, 0.3018, 0.6164], ["Be", 0.7931, 0.9266, 0.7704], ["Mg", 0.2655, 0.3851, 0.6171], ["Be", 0.754, 0.6191, 0.3959], ["O", 0.3154, 0.2355, 0.2947], ["Mg", 0.9479, 0.2638, 0.2657], ["O", 0.2016, 0.1189, 0.4809], ["O", 0.4398, 0.1636, 0.5099], ["Be", 0.2545, 0.6595, 0.4621], ["Be", 0.2444, 0.2187, 0.7196], ["Be", 0.6819, 0.234, 0.2705], ["Mg", 0.2621, 0.9122, 0.3826], ["Mg", 0.794, 0.3862, 0.4436], ["O", 0.6203, 0.3035, 0.3028], ["O", 0.673, 0.1842, 0.8538], ["O", 0.129, 0.9652, 0.8765], ["N", 0.8332, 0.4307, 0.5245], ["Be", 0.0285, 0.9197, 0.6591], ["O", 0.2824, 0.6048, 0.8479], ["Mg", 0.098, 0.143, 0.3128], ["Be", 0.3426, 0.2524, 0.8198], ["N", 0.9563, 0.1817, 0.7231], ["Mg", 0.8306, 0.6144, 0.6697], ["O", 0.1441, 0.3171, 0.2633], ["Mg", 0.7844, 0.087, 0.4697], ["Mg", 0.0408, 0.4963, 0.5153], ["Be", 0.2358, 0.5998, 0.5903], ["Mg", 0.9896, 0.8656, 0.5442], ["Be", 0.7323, 0.144, 0.6081], ["Be", 0.9578, 0.0389, 0.7162], ["O", 0.1443, 0.7323, 0.3399], ["N", 0.4082, 0.1307, 0.83], ["Be", 0.686, 0.6505, 0.4865], ["Be", 0.2492, 0.9647, 0.8374], ["Mg", 0.9252, 0.8679, 0.8595], ["O", 0.1511, 0.0077, 0.3482], ["N", 0.7259, 0.2192, 0.744], ["O", 0.4314, 0.9247, 0.351], ["Mg", 0.3058, 0.7233, 0.3176], ["Be", 0.3626, 0.7542, 0.8756], ["O", 0.657, 0.6022, 0.709], ["N", 0.865, 0.567, 0.4062], ["N", 0.4736, 0.8129, 0.2597], ["Mg", 0.7053, 0.9424, 0.2989], ["O", 0.6318, 0.8547, 0.3716], ["O", 0.205, 0.1738, 0.7836], ["Be", 0.7989, 0.555, 0.5368], ["N", 0.3223, 0.5491, 0.3338], ["O", 0.1684, 0.2618, 0.5574], ["Be", 0.9905, 0.4305, 0.6406], ["Be", 0.7018, 0.1172, 0.7982], ["N", 0.8029, 0.8932, 0.7041], ["O", 0.4397, 0.889, 0.5694], ["O", 0.4054, 0.1463, 0.3849], ["O", 0.5167, 0.7503, 0.6955], ["Be", 0.4296, 0.1488, 0.6593], ["Be", 0.5613, 0.9881, 0.5336], ["Be", 0.8932, 0.2846, 0.7249], ["Be", 0.7807, 0.7165, 0.3057], ["N", 0.6606, 0.9534, 0.7871], ["N", 0.2554, 0.3779, 0.6993], ["Be", 0.2812, 0.8262, 0.5517], ["Mg", 0.7171, 0.5776, 0.7843], ["O", 0.3875, 0.4076, 0.8283], ["O", 0.5222, 0.2324, 0.6114], ["O", 0.0818, 0.628, 0.7925], ["Be", 0.0943, 0.3304, 0.7086], ["Be", 0.8173, 0.9407, 0.6402], ["Mg", 0.4367, 0.6058, 0.2581], ["Be", 0.929, 0.7001, 0.449], ["Be", 0.5716, 0.2499, 0.8368], ["O", 0.4114, 0.4354, 0.2251], ["Mg", 0.231, 0.4351, 0.4083], ["O", 0.6397, 0.0846, 0.2903], ["Be", 0.4996, 0.9482, 0.295], ["O", 0.4169, 0.0113, 0.6843], ["O", 0.1193, 0.2345, 0.3864], ["Be", 0.2287, 0.2624, 0.5029], ["O", 0.9471, 0.9813, 0.7928], ["Mg", 0.3936, 0.2426, 0.4465], ["N", 0.6234, 0.6193, 0.287], ["Be", 0.6552, 0.7427, 0.7026], ["Be", 0.4879, 0.5597, 0.5788], ["O", 0.146, 0.8941, 0.7817], ["O", 0.7513, 0.2035, 0.413], ["Mg", 0.2389, 0.8623, 0.7177], ["Be", 0.0934, 0.6953, 0.6389], ["O", 0.0999, 0.434, 0.5929], ["Mg", 0.584, 0.1576, 0.3602], ["O", 0.5242, 0.6871, 0.8026], ["O", 0.0588, 0.7963, 0.6692], ["O", 0.3368, 0.7606, 0.7528], ["O", 0.9218, 0.2407, 0.5214], ["O", 0.2235, 0.6654, 0.5332], ["O", 0.8867, 0.6961, 0.8249], ["H", 0.4797, 0.8412, 0.22], ["H", 0.922, 0.7335, 0.2367], ["H", 0.8393, 0.3945, 0.2208], ["H", 0.6355, 0.6149, 0.2462], ["H", 0.855, 0.5183, 0.8654], ["H", 0.9836, 0.2358, 0.8937], ["H", 0.1607, 0.9946, 0.913], ["H", 0.708, 0.8286, 0.9122]]}, "structure_after_r2scan": {"lattice_angstrom": [[11.0, 0.0, 0.0], [-5.5, 9.526, 0.0], [0.0, 0.0, 24.683]], "sites_fractional": [["Mo", 0.1771, 0.5947, 0.0573], ["S", 0.844, 0.2627, 0.9926], ["S", 0.8462, 0.2616, 0.1183], ["Mo", 0.3447, 0.9286, 0.0574], ["S", 0.0123, 0.5971, 0.9941], ["S", 0.01, 0.5939, 0.1208], ["Mo", 0.179, 0.0959, 0.0566], ["S", 0.8473, 0.7637, 0.9937], ["S", 0.8434, 0.762, 0.1201], ["Mo", 0.3454, 0.4298, 0.0559], ["S", 0.0114, 0.0947, 0.9928], ["S", 0.0123, 0.0972, 0.1197], ["Mo", 0.5119, 0.7627, 0.0562], ["S", 0.1785, 0.4306, 0.9927], ["S", 0.1787, 0.4276, 0.1196], ["Mo", 0.5108, 0.2625, 0.056], ["S", 0.1788, 0.9271, 0.9948], ["S", 0.179, 0.9302, 0.1209], ["Mo", 0.6778, 0.5961, 0.0559], ["S", 0.3444, 0.2623, 0.9925], ["S", 0.3453, 0.2637, 0.1194], ["Mo", 0.8451, 0.9297, 0.0569], ["S", 0.5119, 0.597, 0.9922], ["S", 0.5116, 0.5962, 0.1191], ["Mo", 0.6781, 0.0956, 0.0562], ["S", 0.3425, 0.7607, 0.9941], ["S", 0.3449, 0.7613, 0.1201], ["Mo", 0.8444, 0.4291, 0.0563], ["S", 0.5097, 0.0938, 0.9928], ["S", 0.5125, 0.0971, 0.1198], ["Mo", 0.0121, 0.7624, 0.0578], ["S", 0.6779, 0.4292, 0.9927], ["S", 0.6771, 0.4292, 0.1194], ["Mo", 0.0122, 0.2626, 0.0554], ["S", 0.6788, 0.9296, 0.9938], ["S", 0.6781, 0.9296, 0.1201], ["Be", 0.0283, 0.7488, 0.8043], ["Be", 0.1645, 0.438, 0.3107], ["Mg", 0.454, 0.8701, 0.6478], ["Be", 0.277, 0.074, 0.517], ["O", 0.7115, 0.0189, 0.6318], ["O", 0.5563, 0.6319, 0.5236], ["Be", 0.1045, 0.0237, 0.7702], ["Mg", 0.4878, 0.8717, 0.418], ["O", 0.3956, 0.6631, 0.4513], ["Mg", 0.4582, 0.7489, 0.526], ["N", 0.0346, 0.4552, 0.708], ["O", 0.2863, 0.8504, 0.857], ["O", 0.0124, 0.4043, 0.3304], ["Mg", 0.2737, 0.6004, 0.7056], ["N", 0.9649, 0.2858, 0.8596], ["O", 0.1002, 0.0544, 0.7031], ["Be", 0.2758, 0.336, 0.2498], ["Be", 0.4981, 0.799, 0.7628], ["N", 0.8103, 0.7809, 0.3634], ["O", 0.8833, 0.4619, 0.8816], ["O", 0.7413, 0.8506, 0.8779], ["Be", 0.2461, 0.7263, 0.8096], ["Be", 0.8276, 0.3031, 0.8717], ["O", 0.634, 0.387, 0.7999], ["Be", 0.7402, 0.3826, 0.7599], ["O", 0.9642, 0.5718, 0.624], ["Mg", 0.0363, 0.2043, 0.8037], ["Mg", 0.5405, 0.6616, 0.3591], ["Be", 0.5335, 0.193, 0.5559], ["Mg", 0.0042, 0.8101, 0.3416], ["O", 0.5977, 0.9377, 0.4875], ["Be", 0.8134, 0.2938, 0.544], ["Be", 0.3947, 0.5617, 0.8329], ["Mg", 0.725, 0.0564, 0.7123], ["O", 0.4021, 0.2481, 0.7047], ["O", 0.6556, 0.154, 0.552], ["Be", 0.178, 0.859, 0.4756], ["O", 0.8111, 0.3284, 0.2304], ["Be", 0.7757, 0.8942, 0.389], ["N", 0.1912, 0.914, 0.5379], ["Be", 0.8294, 0.4542, 0.5945], ["Be", 0.4611, 0.5613, 0.4663], ["O", 0.2932, 0.8338, 0.4473], ["O", 0.6026, 0.593, 0.4292], ["O", 0.1172, 0.5332, 0.441], ["O", 0.4687, 0.4537, 0.6153], ["O", 0.8728, 0.0263, 0.4231], ["O", 0.7245, 0.5157, 0.6002], ["Mg", 0.9196, 0.2116, 0.3742], ["Be", 0.0486, 0.303, 0.5587], ["Be", 0.6091, 0.8468, 0.845], ["Be", 0.9909, 0.5446, 0.7453], ["Be", 0.5699, 0.4012, 0.6075], ["Mg", 0.0661, 0.0547, 0.4184], ["O", 0.9118, 0.7747, 0.2687], ["Mg", 0.5122, 0.4048, 0.2755], ["O", 0.0692, 0.8554, 0.4351], ["N", 0.8391, 0.7076, 0.5044], ["O", 0.8914, 0.1025, 0.3025], ["O", 0.929, 0.929, 0.6136], ["Mg", 0.4865, 0.0199, 0.8723], ["O", 0.5122, 0.8619, 0.8906], ["Mg", 0.0243, 0.5632, 0.3732], ["O", 0.2384, 0.7157, 0.6432], ["Be", 0.2996, 0.1524, 0.3377], ["O", 0.3777, 0.6143, 0.5922], ["O", 0.3413, 0.4013, 0.4661], ["Mg", 0.0716, 0.5007, 0.8576], ["O", 0.8447, 0.5318, 0.7374], ["Mg", 0.4922, 0.168, 0.7525], ["Mg", 0.464, 0.4569, 0.699], ["O", 0.8309, 0.3131, 0.6171], ["Be", 0.7911, 0.9383, 0.7729], ["Mg", 0.2639, 0.3978, 0.6171], ["Be", 0.7518, 0.6332, 0.395], ["O", 0.3089, 0.2462, 0.2905], ["Mg", 0.9398, 0.2789, 0.2653], ["O", 0.2026, 0.1335, 0.4791], ["O", 0.4405, 0.1775, 0.5093], ["Be", 0.2531, 0.6731, 0.4606], ["Be", 0.2453, 0.2326, 0.7209], ["Be", 0.677, 0.25, 0.2665], ["Mg", 0.2578, 0.9253, 0.3813], ["Mg", 0.7888, 0.3983, 0.4441], ["O", 0.6134, 0.3171, 0.2989], ["O", 0.6706, 0.1959, 0.8572], ["O", 0.1296, 0.9868, 0.8795], ["N", 0.8315, 0.442, 0.525], ["Be", 0.0268, 0.9297, 0.6614], ["O", 0.2777, 0.6168, 0.8532], ["Mg", 0.0922, 0.1556, 0.311], ["Be", 0.3396, 0.2653, 0.8234], ["N", 0.9553, 0.1944, 0.7248], ["Mg", 0.829, 0.6254, 0.6708], ["O", 0.1359, 0.3292, 0.2615], ["Mg", 0.782, 0.0989, 0.4688], ["Mg", 0.0403, 0.5077, 0.5146], ["Be", 0.235, 0.6132, 0.5909], ["Mg", 0.988, 0.8759, 0.5461], ["Be", 0.7294, 0.1549, 0.6094], ["Be", 0.9559, 0.0505, 0.7182], ["O", 0.1409, 0.7456, 0.3387], ["N", 0.4068, 0.1436, 0.8339], ["Be", 0.6837, 0.6623, 0.4866], ["Be", 0.2498, 0.9802, 0.8404], ["Mg", 0.9265, 0.8838, 0.8609], ["O", 0.1479, 0.0213, 0.3463], ["N", 0.7258, 0.2328, 0.7472], ["O", 0.4298, 0.9419, 0.3487], ["Mg", 0.3022, 0.737, 0.3162], ["Be", 0.3585, 0.766, 0.8808], ["O", 0.6561, 0.6144, 0.7112], ["N", 0.8607, 0.5791, 0.4059], ["N", 0.4679, 0.8257, 0.2578], ["Mg", 0.6988, 0.9538, 0.2962], ["O", 0.6278, 0.868, 0.3695], ["O", 0.2065, 0.1876, 0.7849], ["Be", 0.7976, 0.5671, 0.537], ["N", 0.3182, 0.5612, 0.3322], ["O", 0.1694, 0.2763, 0.5563], ["Be", 0.9895, 0.4426, 0.6414], ["Be", 0.7015, 0.1302, 0.8014], ["N", 0.7998, 0.9053, 0.707], ["O", 0.4381, 0.902, 0.5694], ["O", 0.4034, 0.1641, 0.3824], ["O", 0.5118, 0.7595, 0.6986], ["Be", 0.4299, 0.1607, 0.661], ["Be", 0.5603, 0.0001, 0.5336], ["Be", 0.8925, 0.2976, 0.7271], ["Be", 0.7754, 0.7253, 0.3023], ["N", 0.6588, 0.9657, 0.7904], ["N", 0.2547, 0.39, 0.6999], ["Be", 0.2797, 0.8394, 0.5516], ["Mg", 0.7205, 0.5913, 0.7862], ["O", 0.379, 0.4172, 0.836], ["O", 0.5187, 0.2426, 0.6118], ["O", 0.0786, 0.6376, 0.7958], ["Be", 0.0936, 0.3428, 0.7092], ["Be", 0.8123, 0.9487, 0.6424], ["Mg", 0.4295, 0.6165, 0.2572], ["Be", 0.9267, 0.7133, 0.4486], ["Be", 0.5707, 0.2634, 0.8402], ["O", 0.4002, 0.4462, 0.2202], ["Mg", 0.2301, 0.4489, 0.4072], ["O", 0.6359, 0.0999, 0.2853], ["Be", 0.4949, 0.9638, 0.292], ["O", 0.4179, 0.0238, 0.6865], ["O", 0.1163, 0.2487, 0.3843], ["Be", 0.2282, 0.2761, 0.5015], ["O", 0.9468, 0.9951, 0.7946], ["Mg", 0.3963, 0.2581, 0.4458], ["N", 0.6178, 0.6316, 0.2827], ["Be", 0.652, 0.7541, 0.705], ["Be", 0.4873, 0.5734, 0.5789], ["O", 0.1461, 0.9066, 0.7847], ["O", 0.7478, 0.2169, 0.4119], ["Mg", 0.2393, 0.8739, 0.7196], ["Be", 0.0924, 0.7069, 0.6406], ["O", 0.0995, 0.4461, 0.5938], ["Mg", 0.5806, 0.1724, 0.3572], ["O", 0.5181, 0.6986, 0.8068], ["O", 0.0571, 0.8064, 0.6721], ["O", 0.333, 0.7715, 0.7566], ["O", 0.9208, 0.2519, 0.5214], ["O", 0.2233, 0.678, 0.5331], ["O", 0.8884, 0.7104, 0.8282], ["H", 0.4752, 0.8532, 0.2179], ["H", 0.9173, 0.7407, 0.2337], ["H", 0.8422, 0.4271, 0.2297], ["H", 0.6291, 0.6274, 0.2416], ["H", 0.8481, 0.5238, 0.8717], ["H", 0.9841, 0.2429, 0.893], ["H", 0.1709, 0.0504, 0.9093], ["H", 0.6972, 0.8076, 0.9117]]}, "definitions": "The barrier for holes is the channel's valence edge less the insulator's, and that for electrons is the insulator's conduction edge less the channel's. By our own rule, the glass's valence edge passes over one filled level for every 20 anions, which in oxides usually puts it 0.2 to 0.7 eV under the highest, and with nitrogen can put it further. Its conduction edge passes over up to as many empty levels that are spread over fewer than ten atoms.", "run_times": ["r²SCAN and HSE06 on the channel in our DFT code, 2 runs (3 to 12 atoms): 8 to 30 s each on 16 vCPUs (AMD EPYC, Intel Xeon).", "melt, quench and vibrations of the glass with PET-MAD, 6 runs (147 atoms): 3,149 to 3,360 s each on 4 vCPUs (AMD EPYC).", "r²SCAN relaxation of the glass in our DFT code, 6 runs (147 atoms): 102 to 812 s each on 16 vCPUs (AMD EPYC, Intel Xeon).", "levels of the glass in our DFT code, once with HSE06 and twice with dielectric-dependent PBE0, 6 runs (147 atoms): 258 to 689 s each on 16 vCPUs (AMD EPYC, Intel Xeon).", "melt and quench of the film with PET-MAD, 16 runs (174 atoms): 2,611 to 4,003 s each on 4 vCPUs (AMD EPYC).", "relaxation of the sheet on the film with PET-MAD and D3, 16 runs (210 atoms): 623 to 987 s each on 4 vCPUs (AMD EPYC).", "r²SCAN+rVV10 relaxation of the stack in our DFT code, 16 runs (210 atoms): 82 to 425 s each on 16 vCPUs (AMD EPYC, Intel Xeon)."]}